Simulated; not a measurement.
{"formula": "Fe3Pd", "space_group": "Fm-3m", "property": "magnetic ground state among collinear orders", "method": {"name": "r²SCAN", "program": "dft", "known_error": "On metals of V to Ni other than oxides and halides in our tests, it told rightly whether a magnet has a net moment or is an antiferromagnet in 82 of 96, made strong magnets' net moments 14% too large on average, and gave moments to 13 of 22 that have no magnetic order. Its competing phases and elements may have used one too. Put on one zero, their energies agreed within 0.13 meV per atom in nine of ten, but about one magnetic run in fifty ended in another state."}, "notes": ["The moments are spins alone, and a site's is that within a sphere whose radius is about 0.4 of its atom's shortest bond.", "A label such as Fe1 counts that element's sites, in the structure's order.", "Moments that are too large can reverse the polarisation's sign, as they do in iron.", "r²SCAN puts the magnetic metals Cr, Fe and Co too low in energy beside many of their compounds, so one that has been made can seem unstable, most of all where that element is among its competing phases.", "In our tests r²SCAN made most magnetic metals' net moments too large, a few by over half. A weak moment can be several times too large, and even a large one may not be real."], "caution": "Some of these results are doubtful; see the notes after them.", "values": {"magnetic_order": "ferromagnetic", "kind_of_order_is_decided_in_this_method": true, "net_moment_μB_per_formula_unit": 9.22, "magnetisation_T": 2.08, "site_moments_μB": {"Fe1": 2.75, "Fe2": 3.17, "Pd": 0.52}, "spin_polarisation_at_fermi_level_percent": -57, "list_of_orders": [{"order": "parallel spins", "energy_meV_per_magnetic_atom": 0}, {"order": "spins opposed in 1/4 of the Fe1–Fe2 pairs at 2.56 Å and 1/3 of the Fe2–Fe2 pairs at 2.95 Å", "energy_meV_per_magnetic_atom": 165}, {"order": "spins opposed in 1/4 of the Fe1–Fe2 pairs at 2.56 Å and half of the Fe2–Fe2 pairs at 2.95 Å", "energy_meV_per_magnetic_atom": 199}, {"order": "spins opposed in all of the Fe1–Fe2 pairs at 2.56 Å and none of the Fe2–Fe2 pairs at 2.95 Å", "energy_meV_per_magnetic_atom": 495}]}, "structure": {"cell": {"a": 5.909}, "sites": [["Fe", "4a", 0, 0, 0], ["Fe", "8c", 0.25, 0.25, 0.25], ["Pd", "4b", 0.5, 0.5, 0.5]], "relaxed_in": "r²SCAN", "starting_structure": "a calculated one from the Open Quantum Materials Database"}, "ground_state": {"method": "r²SCAN", "program": "dft", "energy_above_hull_meV_per_atom": 84}, "notes_on_the_results": {"notes": ["By their coarse meshes of k-points, the list's energies can be several meV off.", "The polarisation is averaged over about 0.1 eV, and is negative since it favours the minority spin.", "The crystal lies 84 meV per atom above another structure of this formula, one from our own calculations in space group P4/nmm.", "This is the lowest state found from ten collinear starts. The list's distances and energies, per Fe, are from rougher runs with fewer k-points, on the structure relaxed from parallel spins. With the two compared states relaxed and with the full k-points, the best other state of short period (spins opposed in 1/4 of the Fe1–Fe2 pairs at 2.56 Å and half of Fe2–Fe2 at 2.95 Å) lies 172 meV per Fe higher. An order that turns over less often, as with two layers up and two down, or unevenly, as with one spin in four, lies closer to parallel spins, at +150 meV per Fe with the full k-points, but isn't counted as the best other state. The list leaves out further states, from +215 up."]}}